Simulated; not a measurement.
{"film": "organosilicate glass (SiCOH) with CH₂ as a quarter of its bridges", "gas": "CO", "method": "Plane-wave PAW DFT in VASP 6.6.1, at Γ, in fixed periodic cells with one neutral molecule or atom of the gas. The learned potential PET-MAD-S 1.6, with D3, proposed the sites and paths, and chose the optimiser's steps. Any structure here was then relaxed on r²SCAN+rVV10's own forces, with a cutoff of 400 eV and VASP's standard PAW datasets for most non-metals. Those settings also gave the vibrations, and leave multiple bonds such as N₂'s about 1% too long. Energies are single points at those structures, with more accurate datasets and a cutoff of 600 eV, in r²SCAN+rVV10, rev-vdW-DF2, PBE0-D3(BJ) and r²SCAN. The last lacks long-range dispersion, and any of them may prefer another site or path than the first's. Spin is assumed to be absent. Energies have no zero-point or thermal term, unless they say so.", "cells": "The film is modelled by 5 periodic cells, with no surface, which were chosen from 12 for a low energy and a wide gap. Each was built from chosen groups, with no dangling bond, by Wooten, Winer and Weaire's bond switching on our own rough springs, at a chosen 1.75 g/cm³, so its chemistry is assumed, and a deposited film has more defects. The learned potential PET-MAD-S 1.6 then relaxed each, with or without a brief anneal, and kept whichever of 50 or more local disturbances lowered it, and r²SCAN+rVV10 relaxed it to zero stress. This case tried 5 of them, with their atoms relaxed again in VASP.", "check_against_measurements": "This case has no verdict of its own. r²SCAN+rVV10's medians, with zero-point energy, were compared with measurements by marks that were set beforehand. Plain, melt-quenched amorphous SiO₂ passes, against silica glass. For He, Ne, H₂, O₂, Ar and N₂ the barriers to diffusion are off by 0.11 eV (14%) on average, and the permeabilities, at 200 to 1,000 °C, by a factor of 5. With Kr too, the permeabilities' activation energies are off by 0.16 eV (19%). Ar's barriers are too high, and O₂'s and N₂'s too low. SiO₂ of ordinary density that was built by bond switching is too open: its permeabilities are about 30 times too high, and their activation energies just miss their mark of 25%. A looser set of four barriers to diffusion, whose real films may differ from these cells, is off by 44%, and misses its mark of 35%. He's in amorphous ZrSiO₄ is within 1%, and water's is too low by under 10% in SiO₂ and by about a quarter in porous SiCOH, but H₂'s in hydrogenated carbon is six times too high. Against membranes that probably have pores or defects, with no mark, the activation energies of He and H₂ in SiC:H are six to eight times too high, and in the most methylated SiCOH, He's is about 20% too high and CO₂'s a third of the measured one. So a deposited film may pass a gas far more easily than these cells do.", "known_errors": "These are of the barrier to permeation in r²SCAN+rVV10, with percentages of the values' mean size. A case's cells scatter by 0.42 eV (37%) on average, as a standard deviation, so a median of five is itself rough. In cells of 22 films, nearly all of light elements, eight k-points or single points in a second code (our DFT code) each moved it by under 0.01 eV (under 1%) on average. Relaxing at the final settings moved it by 0.02 eV (1%), mostly through one cell that fell by a fifth. In the learned potential, eight copies of the cell with one molecule lowered it by 0.04 eV (3%) on average, and by up to 0.12 eV, in the 20 that converged. A harder search from another seed gave the same value, to 0.03 eV, in 24 of 28 cells, a lower one in two, a higher one in one, and no path in one. ", "film_alone": {"atoms_in_a_cell": {"Si": 32, "C": 16, "O": 48, "H": 32}, "density_g_per_cm3": 1.84, "median_gap_at_Γ_eV": {"r²SCAN+rVV10": 5.43, "rev-vdW-DF2": 4.61, "PBE0-D3(BJ)": 7.08, "r²SCAN": 5.59}}, "definitions": "A cell's path is the lowest that was found on which the gas can go on without end, in any one direction, through the periodic film. A window is a narrow place between two voids, and a top is a maximum of the energy along a path. The barrier to permeation is the highest top's energy minus the free gas's, and is negative where the whole path lies below that. The barrier to diffusion is that top's energy minus the cell's lowest site's, for a gas that has come to equilibrium among the sites. The gas has to stay whole, with no new covalent bond, though it may bind to a metal's ion, and H₂O, NH₃, HF and H₂ to any cation. Nothing here includes pinholes, cracks, grain boundaries, pores wider than a cell or transport after a reaction, any of which can carry far more in a real film. The potential searched the windows, dropping any hop in which the gas reacts, and it alone shows that a path joins up. DFT converged those of its tops that could be the highest, and their rivals, and then relaxed to both sides of the highest. A ring is a loop of the film's bonds at that top. The gas is followed in straight lines from the top to the minima on both sides, and may cross the smallest ring well before or after the top, which counts only if that ring is still whole. A larger ring is also named if one was found around the gas at the top. A top's lowest vibration is taken for the one along the path, and is left out. The gas's vibrations are harmonic, with the film held. One whose force constant is negative or under 0.05 eV/Å² is listed as soft, and is raised to that wherever it's used. The film's strain energy is that of its atoms as they stand, with the gas taken away, minus the relaxed film's. Two of the film's atoms count as bonded up to 0.33 Å beyond their covalent radii's sum, but not a metal to a metal, Si or Ge, nor two cations that only share an edge. A bond is listed as broken or made only if their distance also changes by more than 0.5 Å.", "cells_with_a_value": 5, "median_barrier_to_permeation_eV": {"r²SCAN+rVV10": 0.48, "rev-vdW-DF2": 0.64, "PBE0-D3(BJ)": 0.51, "r²SCAN": 0.73}, "methods_with_dispersion_agree_on_that": {"on_the_sign": true, "spread_eV": 0.16, "as_a_percent_of_r²SCAN+rVV10's": 33}, "median_barrier_to_diffusion_eV": {"r²SCAN+rVV10": 0.77, "rev-vdW-DF2": 0.92, "PBE0-D3(BJ)": 0.83, "r²SCAN": 0.81}, "r²SCAN+rVV10's_medians_with_the_gas's_zero-point_energy_eV": {"permeation": 0.52, "diffusion": 0.79}, "rough_permeability": {"about": "By transition-state theory at each cell's highest top alone: (kT/h) × (q_top/q_gas) × exp(−E/kT) × L²/(3V) ÷ RT. E is the barrier to permeation with no zero-point energy, L the path's repeat and V the cell's volume. q_top is the partition function of the gas's vibrations there, less the lowest, and q_gas the free ideal gas's in a unit volume, both from the bottoms of their wells. Every method takes r²SCAN+rVV10's vibrations. For a dilute gas, the flux through a film is this times the difference in pressure, divided by the thickness. It leaves out other paths and tops, tunnelling, the film's own motion and any change in the film on heating. It's therefore uncertain by a power of ten at best, and by many where the barrier is high, the film is cold or the cells differ.", "median_log10_of_mol_per_m_s_Pa": {"25 °C": {"r²SCAN+rVV10": -23.8, "rev-vdW-DF2": -26.6, "PBE0-D3(BJ)": -24.4, "r²SCAN": -28.2}, "200 °C": {"r²SCAN+rVV10": -20.5, "rev-vdW-DF2": -22.3, "PBE0-D3(BJ)": -20.9, "r²SCAN": -23.3}, "400 °C": {"r²SCAN+rVV10": -18.8, "rev-vdW-DF2": -20.0, "PBE0-D3(BJ)": -19.1, "r²SCAN": -20.7}}, "r²SCAN+rVV10's_in_each_cell": {"25 °C": [-29.8, -23.8, -17.8, -22.1, -33.4], "200 °C": [-24.6, -20.5, -16.6, -19.6, -26.8], "400 °C": [-21.8, -18.8, -16.0, -18.3, -23.4]}}, "by_cell": {"cell 1": {"search": "The potential tried 73 windows and relaxed 42 hops among 72 sites, in 26,627 force calls. The path repeats after 12.2 Å. DFT was run at 1 of its 5 tops, and at 4 of rival paths.", "highest_top": {"energy_above_the_free_gas_eV": {"r²SCAN+rVV10": 0.78, "rev-vdW-DF2": 0.92, "PBE0-D3(BJ)": 0.84, "r²SCAN": 1.03}, "r²SCAN+rVV10": {"it_is": "a converged saddle", "zero-point_energy_above_the_free_gas's_eV": 0.06, "gas's_wavenumbers_per_cm": [180, 210, 250, 290, 2160], "gas's_bonds_Å": [1.138], "nearest_contacts_Å": "O···H 2.21, C···H 2.48, O···O 2.64, O···O 2.67, O···C 2.70, C···O 2.71", "gas's_Bader_charge": -0.03, "from_its_centre_to_the_untouched_film's_nearest_atom_Å": 2.13, "film's_largest_move_Å": "O 0.46", "film's_strain_energy_eV": 0.3, "film's_bonds_changed": "none", "gas's_atoms_from_its_centre_Å": "O -0.20 -0.43 -0.11; C 0.27 0.57 0.15", "film's_atoms_within_4_Å_of_that_centre": "H -0.38 -1.27 1.93; O 1.67 -0.21 -1.96; H -0.18 0.34 2.58; O -0.72 0.97 -2.32; O -2.32 1.26 0.57; C -0.89 -0.50 2.50; O 2.41 -1.25 0.48; Si -2.46 0.01 1.66; Si 0.86 0.93 -2.82; Si 2.85 -0.85 -1.05; O -2.70 -0.82 -1.85; H -2.46 -2.28 0.88; H 1.09 2.93 -1.55; Si -2.17 0.39 -2.77; C -3.23 -1.49 0.87; C 1.62 2.57 -2.44; O 1.92 -1.71 3.05"}}, "barrier_to_diffusion_eV": {"r²SCAN+rVV10": 1.1, "rev-vdW-DF2": 1.23, "PBE0-D3(BJ)": 1.18, "r²SCAN": 1.13}, "the_step_across_that_top_in_r²SCAN+rVV10": {"gas's_move_Å": 7.5, "film's_largest_move_Å": 0.1, "smallest_ring_found_that_the_gas_passes_through": "Si₈C₂O₆", "top_above_the_minima_on_its_two_sides,_at_the_relaxations'_settings_eV": [1.09, 1.03]}}, "cell 2": {"search": "The potential tried 71 windows and relaxed 21 hops among 29 sites, in 20,034 force calls. The path repeats after 16.3 Å. DFT was run at 1 of its 3 tops, and at 1 of rival paths.", "highest_top": {"energy_above_the_free_gas_eV": {"r²SCAN+rVV10": 0.48, "rev-vdW-DF2": 0.64, "PBE0-D3(BJ)": 0.51, "r²SCAN": 0.73}, "r²SCAN+rVV10": {"it_is": "the highest of a few structures that were relaxed across the path, as no saddle converged near the proposed one", "zero-point_energy_above_the_free_gas's_eV": 0.04, "gas's_wavenumbers_per_cm": [110, 140, 210, 290, 2140], "gas's_bonds_Å": [1.141], "nearest_contacts_Å": "O···H 2.35, C···H 2.42, C···O 2.64, C···O 2.69, C···O 2.84, O···C 2.87", "gas's_Bader_charge": -0.03, "from_its_centre_to_the_untouched_film's_nearest_atom_Å": 1.32, "film's_largest_move_Å": "H 1.42", "film's_strain_energy_eV": 0.4, "film's_bonds_changed": "none", "gas's_atoms_from_its_centre_Å": "O 0.22 -0.36 -0.26; C -0.29 0.47 0.34", "film's_atoms_within_4_Å_of_that_centre": "H 2.24 -1.26 0.52; O -1.46 1.16 -1.92; H 1.26 2.31 0.58; O -2.86 -0.19 -0.10; C 2.68 -0.54 1.22; O -1.69 -2.48 0.61; O 0.83 0.96 2.90; Si 1.59 -0.47 2.72; Si -2.70 0.13 -1.70; H -1.33 -1.72 -2.37; O 0.48 -1.66 2.73; C 2.22 2.44 0.06; O 0.94 2.07 -2.46; Si 3.35 0.95 0.30; Si -0.48 1.67 -3.09; Si -3.12 -1.64 0.60; H 0.60 -3.37 -1.54; C -2.38 -1.45 -2.57; H 3.34 -0.08 -1.94; Si 1.98 3.05 -1.66"}}, "barrier_to_diffusion_eV": {"r²SCAN+rVV10": 0.77, "rev-vdW-DF2": 0.92, "PBE0-D3(BJ)": 0.83, "r²SCAN": 0.81}, "the_step_across_that_top_in_r²SCAN+rVV10": {"gas's_move_Å": 8.0, "film's_largest_move_Å": 0.2, "smallest_ring_found_that_the_gas_passes_through": "Si₈C₂O₆", "top_above_the_minima_on_its_two_sides,_at_the_relaxations'_settings_eV": [0.66, 0.79]}}, "cell 3": {"search": "The potential tried 71 windows and relaxed 22 hops among 60 sites, in 18,608 force calls. The path repeats after 12.0 Å. DFT was run at 1 of its 4 tops, and at 0 of rival paths.", "highest_top": {"energy_above_the_free_gas_eV": {"r²SCAN+rVV10": 0.13, "rev-vdW-DF2": 0.21, "PBE0-D3(BJ)": 0.16, "r²SCAN": 0.36}, "r²SCAN+rVV10": {"it_is": "a converged saddle", "zero-point_energy_above_the_free_gas's_eV": 0.03, "gas's_wavenumbers_per_cm": [80, 90, 180, 200, 2170], "gas's_bonds_Å": [1.137], "nearest_contacts_Å": "C···H 2.29, O···H 2.70, C···O 2.71, O···O 2.82, O···C 3.07, C···H 3.08", "gas's_Bader_charge": -0.01, "from_its_centre_to_the_untouched_film's_nearest_atom_Å": 1.73, "film's_largest_move_Å": "H 0.70", "film's_strain_energy_eV": 0.16, "film's_bonds_changed": "none", "gas's_atoms_from_its_centre_Å": "O 0.15 -0.19 -0.42; C -0.21 0.25 0.56", "film's_atoms_within_4_Å_of_that_centre": "H 2.04 0.10 0.97; H -0.57 -2.47 0.83; O -2.20 1.43 -0.84; O -2.38 -1.25 -1.04; C 3.04 0.22 0.56; Si -2.85 0.18 -1.66; H -2.98 -0.96 1.13; O -0.30 3.23 -1.03; O 2.20 2.54 -0.94; C -1.01 -3.34 0.33; Si 3.17 1.23 -1.00; H 2.21 -2.56 -1.07; Si -1.86 -2.79 -1.23; O 2.77 0.27 -2.29; Si -1.87 3.02 -0.83; H 3.61 0.74 1.34; O -0.91 -2.87 -2.55; H -0.15 -3.97 0.03"}}, "barrier_to_diffusion_eV": {"r²SCAN+rVV10": 0.41, "rev-vdW-DF2": 0.49, "PBE0-D3(BJ)": 0.46, "r²SCAN": 0.46}, "the_step_across_that_top_in_r²SCAN+rVV10": {"gas's_move_Å": 7.1, "film's_largest_move_Å": 0.5, "smallest_ring_found_that_the_gas_passes_through": "Si₈O₈", "larger_ring_found_around_the_gas_at_the_top": "Si₁₂C₃O₉", "top_above_the_minima_on_its_two_sides,_at_the_relaxations'_settings_eV": [0.41, 0.34]}}, "cell 4": {"search": "The potential tried 72 windows and relaxed 32 hops among 54 sites, in 26,062 force calls. The path repeats after 11.8 Å. DFT was run at 1 of its 9 tops, and at 2 of rival paths.", "highest_top": {"energy_above_the_free_gas_eV": {"r²SCAN+rVV10": 0.34, "rev-vdW-DF2": 0.48, "PBE0-D3(BJ)": 0.39, "r²SCAN": 0.58}, "r²SCAN+rVV10": {"it_is": "a converged saddle", "zero-point_energy_above_the_free_gas's_eV": 0.05, "gas's_wavenumbers_per_cm": [170, 180, 220, 280, 2150], "gas's_bonds_Å": [1.139], "nearest_contacts_Å": "C···O 2.69, O···O 2.71, O···O 2.75, C···O 2.77, C···O 2.77, O···O 2.92", "gas's_Bader_charge": -0.02, "from_its_centre_to_the_untouched_film's_nearest_atom_Å": 2.46, "film's_largest_move_Å": "O 0.23", "film's_strain_energy_eV": 0.18, "film's_bonds_changed": "none", "gas's_atoms_from_its_centre_Å": "O 0.38 -0.17 -0.26; C -0.51 0.23 0.34", "film's_atoms_within_4_Å_of_that_centre": "O 0.98 2.47 -0.11; O 0.65 -1.24 2.28; O -1.34 -2.25 -0.78; O 1.16 1.38 2.23; O -2.38 0.05 -1.70; Si -1.67 -1.37 -2.08; O -0.79 2.11 -2.11; O -0.32 -1.10 -2.93; Si 1.53 -0.03 2.89; Si 1.93 2.40 1.19; Si 0.26 3.14 -1.38; Si -2.34 1.63 -2.13; Si -0.50 -3.55 -0.33; H 3.49 1.01 -0.02; O -0.41 -3.48 1.29; Si 0.40 -2.82 2.51; O 0.98 -3.53 -1.00"}}, "barrier_to_diffusion_eV": {"r²SCAN+rVV10": 0.61, "rev-vdW-DF2": 0.75, "PBE0-D3(BJ)": 0.68, "r²SCAN": 0.66}, "the_step_across_that_top_in_r²SCAN+rVV10": {"gas's_move_Å": 5.1, "film's_largest_move_Å": 0.4, "smallest_ring_found_that_the_gas_passes_through": "Si₇O₇", "top_above_the_minima_on_its_two_sides,_at_the_relaxations'_settings_eV": [0.45, 0.55]}}, "cell 5": {"search": "The potential tried 73 windows and relaxed 46 hops among 59 sites, in 33,330 force calls. The path repeats after 12.0 Å. DFT was run at 1 of its 8 tops, and at 4 of rival paths.", "highest_top": {"energy_above_the_free_gas_eV": {"r²SCAN+rVV10": 1.0, "rev-vdW-DF2": 1.15, "PBE0-D3(BJ)": 1.03, "r²SCAN": 1.24}, "r²SCAN+rVV10": {"it_is": "a converged saddle", "zero-point_energy_above_the_free_gas's_eV": 0.05, "gas's_wavenumbers_per_cm": [150, 210, 250, 280, 2170], "gas's_bonds_Å": [1.136], "nearest_contacts_Å": "O···H 2.13, C···O 2.49, C···H 2.57, C···O 2.63, O···O 2.77, O···O 2.79", "gas's_Bader_charge": -0.03, "from_its_centre_to_the_untouched_film's_nearest_atom_Å": 2.02, "film's_largest_move_Å": "H 1.20", "film's_strain_energy_eV": 0.53, "film's_bonds_changed": "none", "gas's_atoms_from_its_centre_Å": "O -0.24 -0.41 0.10; C 0.32 0.55 -0.13", "film's_atoms_within_4_Å_of_that_centre": "H -2.05 0.01 -0.94; O -0.30 0.96 2.25; O 0.73 -0.81 -2.34; O 2.25 -1.55 -0.37; O 1.66 -0.83 2.10; C -2.22 -0.09 -2.01; O -2.68 1.13 0.95; Si -0.65 -0.28 -2.98; Si 0.81 0.12 3.10; H 1.57 2.78 -0.43; Si 2.84 -1.14 1.05; Si 1.89 -1.83 -1.90; Si -1.78 1.61 2.24; H -2.79 -1.02 -2.14; O -0.22 1.17 -3.54; O 3.77 0.18 0.86"}}, "barrier_to_diffusion_eV": {"r²SCAN+rVV10": 1.29, "rev-vdW-DF2": 1.44, "PBE0-D3(BJ)": 1.35, "r²SCAN": 1.36}, "the_step_across_that_top_in_r²SCAN+rVV10": {"gas's_move_Å": 5.2, "film's_largest_move_Å": 1.4, "smallest_ring_found_that_the_gas_passes_through": "Si₇CO₆", "top_above_the_minima_on_its_two_sides,_at_the_relaxations'_settings_eV": [1.29, 0.89]}}}, "run_times": ["r²SCAN+rVV10 relaxation and vibrations of the free gas, in VASP (2 atoms): 667 s on 16 vCPUs (AMD EPYC).", "single points in r²SCAN+rVV10, then rev-vdW-DF2, then r²SCAN, then PBE0-D3(BJ), in VASP, 16 runs (2 to 130 atoms): 187 to 1,658 s each on 16 vCPUs (AMD EPYC, Intel Xeon).", "r²SCAN+rVV10 relaxation of the film alone, in VASP, 8 runs (128 atoms): 177 to 1,052 s each on 16 vCPUs (AMD EPYC, Intel Xeon).", "the search for sites and paths with the learned potential PET-MAD-S 1.6, 5 runs (130 atoms): 2,998 to 6,616 s each on 16 vCPUs (AMD EPYC, Intel Xeon).", "r²SCAN+rVV10 relaxation of the gas at a site, in VASP, 20 runs (130 atoms): 283 to 701 s each on 16 vCPUs (AMD EPYC, Intel Xeon).", "r²SCAN+rVV10 search for the saddle at a top, in VASP, 16 runs (130 atoms): 418 to 1,039 s each on 16 vCPUs (AMD EPYC, Intel Xeon).", "r²SCAN+rVV10 relaxations from both sides of the highest top, in VASP, 5 runs (130 atoms): 1,125 to 2,490 s each on 16 vCPUs (AMD EPYC, Intel Xeon).", "single points in r²SCAN+rVV10, in VASP, 10 runs (128 atoms): 246 to 439 s each on 16 vCPUs (AMD EPYC, Intel Xeon).", "r²SCAN+rVV10 vibrations of the gas in the held film, in VASP, 10 runs (130 atoms): 664 to 1,049 s each on 16 vCPUs (AMD EPYC, Intel Xeon)."]}